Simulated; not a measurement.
{"property": "core-level binding energies and their shifts (XPS)", "surface": "bare AlN(10-10)", "species": "The face's own top atoms, with nothing added.", "structure_from": "r²SCAN+rVV10 in our DFT code relaxed it.", "series": ["Core levels of the bare nonpolar faces of hexagonal semiconductors, changing the compound", "Core levels of AlN(10-10), changing how the surface is ended"], "slab": "The slab was cut from the bulk crystal, with 4 bilayers and a bare, relaxed back. The lowest 2 are held. Here its cell has 48 Al and 48 N in all, on 0.93 nm².", "definition": "A binding energy is the energy that takes one electron out of that atom's core shell, with the other electrons relaxed and the nuclei held, as in the main line of an X-ray photoelectron spectrum (XPS). It counts from the clean face's vacuum level, with the substrate's own lines held where they are on the clean face, as spectra are aligned in practice. A measured spectrum counts from the sample's Fermi level, and so lies several eV lower, so it's the distances between the lines here, the substrate's included, that compare with one. A shift is this line less the other, so that a positive one is a higher binding energy. Its initial-state part is the change in the depth of the shell's Kohn–Sham level without a hole, and its final-state part is the rest, which is negative where the hole is better screened. Satellites, multiplets and vibrations are left out.", "method": "Plane-wave PAW DFT in VASP 6.6.1, in r²SCAN, HSE06 and PBEsol, all on that one structure, with a cutoff of 450 eV, real-space projectors, Gaussian smearing of 0.05 eV, the Γ point, and the Coulomb kernel cut off across the vacuum. The PAW files are Al_GW and N_GW. Each energy is the difference of two self-consistent total energies, with and without the hole (ΔSCF). The hole is spherical and has no spin, and the rest of the core is frozen. The runs have no spin. The electron leaves the slab. Our own classical correction turns the thin slab, with a hole in every cell, into a thick solid with one hole. It treats the hole as a charge in a layered dielectric (after Komsa and Pasquarello, Phys. Rev. Lett. 110, 095505, 2013), whose permittivity is the slab's own answer to a field in r²SCAN. With a hole the bands' fillings are held, with few or no empty bands, so VASP's warnings of too few bands and of their order are expected. The energy is minimised until a step gains under 3 meV, or for at most 16 steps (twice, if those still gain over 30), in PBEsol from the ground state's orbitals, and then in each other functional from the last one's. That aims at the state which grows out of the ground state, though where the hole pulls an empty level down, electrons can drift into it. Charges are Bader's, from critic2, and count the hole's own. They're only a rough guide to a shift, since a hole makes its atom's basin swell, and the border between two atoms of one element moves easily. A bond here is a distance within about 0.4 Å of the sum of two covalent radii.", "scale": "The calculation gives only differences, so each functional is made to match one measured line of each element, which no shift depends on: N 1s at 405.52 eV in NH3 gas (as given by Jana and Herbert, 2023); Al 2p3/2 at 72.7 eV from the Fermi level in aluminium (as given by Preobrajenski et al., 2021), with HSE06 made to match r²SCAN on AlCl3 gas instead. ", "known_errors": "Our lab check was on OH, water and small molecules on oxides, half of them on TiO₂. r²SCAN missed 14 measured shifts between two lines of one element in one sample by 0.30 eV on average, or 11% of their mean size (HSE06 by 0.31 eV and PBEsol by 0.29 eV), and by 1.1 at most, and had the right sign in 14 of the 14 of 0.2 eV or more. It missed 4 distances between lines of unlike elements by 0.34 eV on average, or 0.16% (HSE06 by 0.26 eV and PBEsol by 0.53 eV), and by 0.5 at most. That met our own marks. It had no case like this one, with such a species on this sort of substrate, so these values' errors may be larger. The scale of Al is set in a metallic crystal, and carries over to other materials less well. On such scales r²SCAN's binding energies of gases were off from measurements by -0.1 to +0.1 eV for Sn, -1.2 to -0.3 eV for Ti, -1.1 to -0.3 eV for Cr, +0.3 to +0.4 eV for Fe and +0.2 to +0.9 eV for Co (at most 0.3%), and no other element was tested. A distance between such a line and another element's has that error too, and shifts between like compounds should be surer. On the molecules by which we chose the PAW files, r²SCAN's shifts differed on average from those of all-electron PySCF, whose whole core relaxes, by 0.04 eV for N (1%; 8 molecules; 0.02 eV in the final-state part alone) and 0.15 eV for Al (6%; 6 molecules; 0.09 eV in the final-state part alone). In tests on a few insulators and semiconductors, a line moved by 0.03 eV on average and 0.16 at most with the holes twice as far apart, at the same coverage (21 holes, in PBEsol); by 0.03 eV on average and 0.10 at most with a thicker slab (9 holes, in PBEsol); by 0.01 eV on average and 0.08 at most with a finer k-mesh (15 holes, in PBEsol); by 0.03 eV on average and 0.13 at most with a cutoff of 600 eV and exact projectors (9 holes, in r²SCAN). Between our thin slabs of one compound, the distance of the substrate's own lines from each other varies by up to about 0.4 eV (0.7 in SrTiO₃). A line also depends on its structure: bonds 0.02 Å shorter moved one molecule's Hf 4f by 0.22 eV.", "substrate": {"about": "Its own lines are of a hole on one atom near the clean slab's middle, which is only 4 Å under its outermost atoms, moved by their initial-state shifts to the mean of that element's atoms there.", "binding_energy_eV": {"Al 2p3/2": {"r²SCAN": 77.53, "HSE06": 77.4, "PBEsol": 77.48}, "N 1s": {"r²SCAN": 401.11, "HSE06": 401.12, "PBEsol": 401.35}}, "electronic_permittivity_in_the_slab's_middle_in_r²SCAN": 4.4}, "lines": [{"line": "N 1s", "atom": "N1", "which_is": "N bonded to 3 Al", "atoms_like_it_with_itself": 6, "bond_lengths_ang": {"Al": [1.76, 1.83, 1.83]}, "height_over_the_clean_face's_outermost_heavy_atom_ang": 0.0, "binding_energy_eV": {"r²SCAN": 400.17, "HSE06": 400.19, "PBEsol": 400.46}, "shifts": [{"from": "the substrate's own line", "eV": {"r²SCAN": -0.94, "HSE06": -0.94, "PBEsol": -0.89}, "initial-state_part_in_r²SCAN_eV": -0.97, "final-state_part_in_r²SCAN_eV": 0.03}], "in_r²SCAN": {"bader_charge_without_and_with_the_hole_e": [-2.32, -1.7], "correction_for_the_hole's_images_already_included_eV": 3.18}}, {"line": "Al 2p3/2", "atom": "Al2", "which_is": "Al bonded to 3 N", "atoms_like_it_with_itself": 6, "bond_lengths_ang": {"N": [1.76, 1.83, 1.83]}, "height_over_the_clean_face's_outermost_heavy_atom_ang": -0.2, "binding_energy_eV": {"r²SCAN": 78.31, "HSE06": 78.27, "PBEsol": 78.24}, "shifts": [{"from": "the substrate's own line", "eV": {"r²SCAN": 0.77, "HSE06": 0.87, "PBEsol": 0.76}, "initial-state_part_in_r²SCAN_eV": 0.62, "final-state_part_in_r²SCAN_eV": 0.15}], "in_r²SCAN": {"bader_charge_without_and_with_the_hole_e": [2.33, 2.5], "correction_for_the_hole's_images_already_included_eV": 3.12}}, {"line": "Al 2p3/2", "atom": "Al3", "which_is": "Al bonded to 4 N", "atoms_like_it_with_itself": 6, "bond_lengths_ang": {"N": [1.83, 1.83, 1.9, 1.96]}, "height_over_the_clean_face's_outermost_heavy_atom_ang": -0.8, "binding_energy_eV": {"r²SCAN": 77.14, "HSE06": 77.02, "PBEsol": 77.12}, "shifts": [{"from": "the substrate's own line", "eV": {"r²SCAN": -0.39, "HSE06": -0.38, "PBEsol": -0.36}, "initial-state_part_in_r²SCAN_eV": -0.55, "final-state_part_in_r²SCAN_eV": 0.16}], "in_r²SCAN": {"bader_charge_without_and_with_the_hole_e": [2.4, 2.71], "correction_for_the_hole's_images_already_included_eV": 3.13}}, {"line": "N 1s", "atom": "N4", "which_is": "N bonded to 4 Al", "atoms_like_it_with_itself": 6, "bond_lengths_ang": {"Al": [1.83, 1.83, 1.9, 1.94]}, "height_over_the_clean_face's_outermost_heavy_atom_ang": -0.8, "binding_energy_eV": {"r²SCAN": 401.69, "HSE06": 401.72, "PBEsol": 401.9}, "shifts": [{"from": "the substrate's own line", "eV": {"r²SCAN": 0.58, "HSE06": 0.6, "PBEsol": 0.55}, "initial-state_part_in_r²SCAN_eV": 0.43, "final-state_part_in_r²SCAN_eV": 0.15}], "in_r²SCAN": {"bader_charge_without_and_with_the_hole_e": [-2.42, -1.79], "correction_for_the_hole's_images_already_included_eV": 3.11}}], "agreement_of_the_functionals": {"shifts_whose_sign_they_agree_on": 4, "shifts_whose_sign_they_disagree_on": 0, "their_mean_span": "0.06 eV, or 9% of the shifts' mean size"}, "structure": {"about": "In Å, with z along the outward normal. The atoms with lines are numbered, and the slab's nearest atoms follow.", "cell_ang": [[10.556, 0.0, 0.0], [-4.685, 8.773, 0.0], [0.0, 0.0, 19.0]], "atoms": ["N1 0.00 0.00 0.00", "Al2 3.56 -0.08 -0.20", "Al3 3.43 -3.14 -0.76", "N4 -0.20 -2.93 -0.84", "Al 0.82 -1.54 -0.20", "N 2.74 1.46 0.00", "Al -1.64 -0.21 -0.76", "Al 1.09 1.25 -0.76", "N 5.28 0.00 -0.84", "N 2.54 -1.46 -0.84", "Al -1.92 -3.00 -0.20", "N 2.34 -4.39 0.00", "N 5.08 -2.92 0.00", "Al 0.70 -4.60 -0.76", "Al -0.49 -2.37 -2.68", "N 3.70 -3.63 -2.64", "Al 3.83 2.71 -0.76", "Al 3.17 -5.93 -0.20", "Al 5.90 -4.47 -0.20", "Al 2.25 -0.91 -2.68", "Al 4.98 0.55 -2.68", "N 0.96 -5.10 -2.64", "N 2.15 -7.31 -0.84", "N 4.88 -5.85 -0.84", "N 5.48 2.92 0.00", "N -2.74 -1.46 0.00", "N -1.38 -0.71 -2.64", "N 1.36 0.75 -2.64"]}, "run_times": ["the ground state of a slab in VASP, in PBEsol and then r²SCAN and then HSE06, with its answer to a field (96 atoms): 561 s on 16 vCPUs (AMD EPYC).", "a core hole of a slab in VASP, in PBEsol and then r²SCAN and then HSE06, 6 runs (96 atoms): 230 to 388 s each on 16 vCPUs (AMD EPYC, Intel Xeon)."]}